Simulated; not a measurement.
{"series": "Crystals of Ga with 2 ligands bound by 1 C, 1 ligand bound by 1 N and 1 O", "what_changes": "the ligands, or the crystal's form", "about": "These values are gathered from the members' own records, and the series may have further members that aren't given here. A pair of members is compared in the methods that have both. The methods disagree on it if two put it in opposite orders, each by more than any stated margin, and it's otherwise too close to tell if one is within that margin. Signs are counted likewise. A percentage is null where the mean size is within the margin. Agreement between methods doesn't show that they're right.", "quantities": [{"quantity": "the static energy of sublimation, in kJ/mol", "methods_and_checks": ["Plane-wave PAW DFT in VASP 6.6.1, at 520 eV, without spin–orbit coupling. rev-vdW-DF2 relaxed the crystal, with its cell and in its starting symmetry unless a mode at Γ proved clearly unstable, and the free molecule. r²SCAN-D4, r²SCAN+rVV10 and, in all but the dearest crystals, PBE0-D4 are single points on those structures. The compound is taken to stay this crystal and to evaporate whole: melting, other crystal forms, the loss of a ligand and decomposition weren't calculated, so a value doesn't show that it can be sublimed. In a check against measurements, rev-vdW-DF2 met our marks for enthalpies and temperatures, but missed our mark for changes between like compounds. They're mostly halides, carbonyls, cyclopentadienyls and β-diketonates, with no amide or alkoxide. Some vibrations, single points and gases' shapes were redone after its first scores. On 69 measured crystals the enthalpy's mean error was 13% in rev-vdW-DF2, 13% in r²SCAN-D4, 19% in r²SCAN+rVV10 and 11% in PBE0-D4, with biases of +8%, +3%, +17% and +3%. Part of that is the measurements', as two of one compound differ by 13% on average, in the 39 that have several. In rev-vdW-DF2 the change between 92 like pairs was off by 14 kJ/mol (81% of its mean size), with the right sign in 40 of the 53 changes of 10 kJ/mol or more. On 29, the kelvins at which a measured pressure is reached were off by 8%, 12%, 8% and 12%, in that order of methods, and the pressures by a mean 1.0, 1.6, 1.0 and 1.7 powers of ten. For the 16 metal-organics, hypothetical packings included, log10 of the calculated pressure over the measured one averaged +1.2, +1.9, +0.1 and +2.4, and 9 M(acac)3's entropies of sublimation were 12 to 20% too high, which r²SCAN+rVV10's high enthalpies offset. Hypothetical packings were off by 24% in 25 enthalpies and 15% in 6 temperatures, in rev-vdW-DF2. The worst temperature, ZrBr4's, was off by -44%."], "members": [{"member": "Ga(C4H10NO)(Me)2 (C4H10NO is CNCCC[O-]; Me is [CH3-]) in P2_1, COD 7004762", "rev-vdW-DF2": 118.0, "r²SCAN-D4": 115.2, "r²SCAN+rVV10": 121.4, "PBE0-D4": 115.7}, {"member": "Ga(C4H10NO)(tBu)2 (C4H10NO is CNCCC[O-]; tBu is C[C-](C)C) in Pbcn, COD 7004763", "rev-vdW-DF2": 120.0, "r²SCAN-D4": 112.1, "r²SCAN+rVV10": 123.7, "PBE0-D4": 108.1}], "agreement": {"margin": 2.0, "all methods": {"on_each_member's_sign": {"agree": 2, "disagree": 0}, "on_each_pair's_order": {"agree": 0, "disagree": 1}}, "r²SCAN-D4 against rev-vdW-DF2": {"on_each_member's_sign": {"agree": 2, "disagree": 0}, "on_each_pair's_order": {"agree": 0, "disagree": 0, "too_close_to_tell": 1}, "mean_difference": -5.35, "mean_absolute_difference_as_percent_of_the_mean_size": 4.5, "mean_absolute_difference_in_changes_between_members_as_percent_of_their_mean_size": null}, "r²SCAN+rVV10 against rev-vdW-DF2": {"on_each_member's_sign": {"agree": 2, "disagree": 0}, "on_each_pair's_order": {"agree": 0, "disagree": 0, "too_close_to_tell": 1}, "mean_difference": 3.55, "mean_absolute_difference_as_percent_of_the_mean_size": 3.0, "mean_absolute_difference_in_changes_between_members_as_percent_of_their_mean_size": null}, "PBE0-D4 against rev-vdW-DF2": {"on_each_member's_sign": {"agree": 2, "disagree": 0}, "on_each_pair's_order": {"agree": 0, "disagree": 0, "too_close_to_tell": 1}, "mean_difference": -7.1, "mean_absolute_difference_as_percent_of_the_mean_size": 6.0, "mean_absolute_difference_in_changes_between_members_as_percent_of_their_mean_size": null}}}]}